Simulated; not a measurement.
{"formula": "Sr5Ga6O14", "space_group": "P2_1/c", "property": "shifts of the vibrations at Γ with pressure", "method": {"name": "harmonic modes at Γ, from force constants by perturbation theory in r²SCAN, in cells with 2% less and more volume, with the shape and atoms relaxed", "program": "The DFT code, with our own scripts for the modes and their slopes", "known_error": "In our tests on 14 insulators without moments, half of 62 measured slopes, all under 10 cm⁻¹ per GPa, were met within 0.4, and nine in ten within 1.1."}, "notes": ["A Grüneisen parameter is −d ln ν/d ln V, and a slope is that times the frequency over the bulk modulus, both at zero pressure and 0 K.", "Under 50 cm⁻¹ neither a Grüneisen parameter nor a slope counts as a value, since a small error in the forces can change them much.", "In our tests, two codes' Grüneisen parameters differed by up to 0.15 for lines above 170 cm⁻¹, and mostly by up to 0.4 for those from 90 to 150, and none under 90 was compared. For a line near 90 cm⁻¹ that pressure softens fast, they were −5.9 and −4.4.", "Polar modes are taken at their transverse frequencies.", "The cell's angles change too, so the axes' changes needn't add up to the volume's.", "The remaining notes are on the crystal's structure and ground state.", "The measured crystal that matches it was made under high pressure, and may be only metastable at normal pressure.", "The gap in r²SCAN is typically 20 to 30% too narrow, by our tests."], "values": {"highest_mode_slope_cm-1_per_GPa": 7.8, "highest_mode_gruneisen_parameter": 0.96, "least_gruneisen_parameter_of_modes_from_50_cm-1": -0.2, "modes": [{"frequency_cm-1": 48, "symmetry": "Bg", "allowed_in": "Raman", "gruneisen_parameter": null, "slope_cm-1_per_GPa": null, "kinetic_energy_and_motion": "Ga 45%, Sr 29%, O 26%"}, {"frequency_cm-1": 60, "symmetry": "Bu", "allowed_in": "infrared", "gruneisen_parameter": 0.3, "slope_cm-1_per_GPa": 0.2, "kinetic_energy_and_motion": "Sr 84%"}, {"frequency_cm-1": 61, "symmetry": "Au", "allowed_in": "infrared", "gruneisen_parameter": -0.2, "slope_cm-1_per_GPa": -0.1, "kinetic_energy_and_motion": "Sr 75%"}, {"frequency_cm-1": 68, "symmetry": "Bu", "allowed_in": "infrared", "gruneisen_parameter": 3.2, "slope_cm-1_per_GPa": 2.3, "kinetic_energy_and_motion": "Sr 61%, Ga 24%"}, {"frequency_cm-1": 70, "symmetry": "Au", "allowed_in": "infrared", "gruneisen_parameter": 1.4, "slope_cm-1_per_GPa": 1.0, "kinetic_energy_and_motion": "Sr 79%"}, {"frequency_cm-1": 73, "symmetry": "Ag", "allowed_in": "Raman", "gruneisen_parameter": 3.7, "slope_cm-1_per_GPa": 2.8, "kinetic_energy_and_motion": "Ga 46%, Sr 35%, O 19%"}, {"frequency_cm-1": 76, "symmetry": "Bg", "allowed_in": "Raman", "gruneisen_parameter": 0.9, "slope_cm-1_per_GPa": 0.8, "kinetic_energy_and_motion": "Sr 64%, Ga 18%, O 18%"}, {"frequency_cm-1": 80, "symmetry": "Ag", "allowed_in": "Raman", "gruneisen_parameter": 1.6, "slope_cm-1_per_GPa": 1.4, "kinetic_energy_and_motion": "Sr 65%, Ga 24%"}, {"frequency_cm-1": 81, "symmetry": "Bu", "allowed_in": "infrared", "gruneisen_parameter": 1.6, "slope_cm-1_per_GPa": 1.4, "kinetic_energy_and_motion": "Sr 58%, O 23%, Ga 18%"}, {"frequency_cm-1": 83, "symmetry": "Ag", "allowed_in": "Raman", "gruneisen_parameter": 1.7, "slope_cm-1_per_GPa": 1.5, "kinetic_energy_and_motion": "Sr 73%"}, {"frequency_cm-1": 86, "symmetry": "Au", "allowed_in": "infrared", "gruneisen_parameter": 2.8, "slope_cm-1_per_GPa": 2.6, "kinetic_energy_and_motion": "Sr 70%, Ga 19%"}, {"frequency_cm-1": 90, "symmetry": "Au", "allowed_in": "infrared", "gruneisen_parameter": 0.3, "slope_cm-1_per_GPa": 0.3, "kinetic_energy_and_motion": "Sr 70%, Ga 20%"}, {"frequency_cm-1": 95, "symmetry": "Bu", "allowed_in": "infrared", "gruneisen_parameter": -0.2, "slope_cm-1_per_GPa": -0.2, "kinetic_energy_and_motion": "Sr 78%"}, {"frequency_cm-1": 96, "symmetry": "Bg", "allowed_in": "Raman", "gruneisen_parameter": 1.0, "slope_cm-1_per_GPa": 1.0, "kinetic_energy_and_motion": "Sr 61%, Ga 28%"}, {"frequency_cm-1": 99, "symmetry": "Bg", "allowed_in": "Raman", "gruneisen_parameter": 1.4, "slope_cm-1_per_GPa": 1.4, "kinetic_energy_and_motion": "Sr 55%, Ga 36%"}, {"frequency_cm-1": 103, "symmetry": "Bu", "allowed_in": "infrared", "gruneisen_parameter": 0.7, "slope_cm-1_per_GPa": 0.8, "kinetic_energy_and_motion": "Sr 65%, Ga 21%"}, {"frequency_cm-1": 105, "symmetry": "Ag", "allowed_in": "Raman", "gruneisen_parameter": 1.0, "slope_cm-1_per_GPa": 1.1, "kinetic_energy_and_motion": "Sr 49%, Ga 38%"}, {"frequency_cm-1": 108, "symmetry": "Au", "allowed_in": "infrared", "gruneisen_parameter": 0.9, "slope_cm-1_per_GPa": 1.1, "kinetic_energy_and_motion": "Sr 57%, Ga 25%, O 17%"}, {"frequency_cm-1": 113, "symmetry": "Au", "allowed_in": "infrared", "gruneisen_parameter": 1.4, "slope_cm-1_per_GPa": 1.7, "kinetic_energy_and_motion": "Sr 68%, Ga 22%"}, {"frequency_cm-1": 117, "symmetry": "Bu", "allowed_in": "infrared", "gruneisen_parameter": 2.1, "slope_cm-1_per_GPa": 2.6, "kinetic_energy_and_motion": "Sr 62%, Ga 29%"}, {"frequency_cm-1": 118, "symmetry": "Ag", "allowed_in": "Raman", "gruneisen_parameter": 1.0, "slope_cm-1_per_GPa": 1.3, "kinetic_energy_and_motion": "Ga 50%, Sr 34%, O 16%"}, {"frequency_cm-1": 120, "symmetry": "Ag", "allowed_in": "Raman", "gruneisen_parameter": 1.1, "slope_cm-1_per_GPa": 1.4, "kinetic_energy_and_motion": "Sr 65%, Ga 23%"}, {"frequency_cm-1": 121, "symmetry": "Bg", "allowed_in": "Raman", "gruneisen_parameter": 0.6, "slope_cm-1_per_GPa": 0.8, "kinetic_energy_and_motion": "Sr 56%, Ga 31%"}, {"frequency_cm-1": 122, "symmetry": "Au", "allowed_in": "infrared", "gruneisen_parameter": 1.2, "slope_cm-1_per_GPa": 1.6, "kinetic_energy_and_motion": "Ga 42%, Sr 38%, O 20%"}, {"frequency_cm-1": 124, "symmetry": "Ag", "allowed_in": "Raman", "gruneisen_parameter": 0.7, "slope_cm-1_per_GPa": 0.9, "kinetic_energy_and_motion": "Sr 52%, Ga 34%"}, {"frequency_cm-1": 127, "symmetry": "Bg", "allowed_in": "Raman", "gruneisen_parameter": 1.7, "slope_cm-1_per_GPa": 2.3, "kinetic_energy_and_motion": "Sr 70%, Ga 21%"}, {"frequency_cm-1": 129, "symmetry": "Au", "allowed_in": "infrared", "gruneisen_parameter": 1.6, "slope_cm-1_per_GPa": 2.2, "kinetic_energy_and_motion": "Sr 56%, Ga 29%, O 16%"}, {"frequency_cm-1": 132, "symmetry": "Bg", "allowed_in": "Raman", "gruneisen_parameter": 2.0, "slope_cm-1_per_GPa": 2.8, "kinetic_energy_and_motion": "Sr 61%, O 30%"}, {"frequency_cm-1": 134, "symmetry": "Au", "allowed_in": "infrared", "gruneisen_parameter": 0.7, "slope_cm-1_per_GPa": 0.9, "kinetic_energy_and_motion": "Ga 39%, O 37%, Sr 23%"}, {"frequency_cm-1": 136, "symmetry": "Bu", "allowed_in": "infrared", "gruneisen_parameter": 1.1, "slope_cm-1_per_GPa": 1.6, "kinetic_energy_and_motion": "Sr 66%, Ga 24%"}, {"frequency_cm-1": 139, "symmetry": "Bu", "allowed_in": "infrared", "gruneisen_parameter": 1.1, "slope_cm-1_per_GPa": 1.7, "kinetic_energy_and_motion": "Sr 72%, Ga 20%"}, {"frequency_cm-1": 149, "symmetry": "Ag", "allowed_in": "Raman", "gruneisen_parameter": 1.1, "slope_cm-1_per_GPa": 1.7, "kinetic_energy_and_motion": "O 35%, Ga 34%, Sr 32%"}, {"frequency_cm-1": 152, "symmetry": "Bu", "allowed_in": "infrared", "gruneisen_parameter": 1.3, "slope_cm-1_per_GPa": 2.1, "kinetic_energy_and_motion": "O 45%, Ga 39%, Sr 16%"}, {"frequency_cm-1": 153, "symmetry": "Au", "allowed_in": "infrared", "gruneisen_parameter": 1.0, "slope_cm-1_per_GPa": 1.6, "kinetic_energy_and_motion": "Ga 54%, O 28%, Sr 18%"}, {"frequency_cm-1": 157, "symmetry": "Bg", "allowed_in": "Raman", "gruneisen_parameter": 0.4, "slope_cm-1_per_GPa": 0.7, "kinetic_energy_and_motion": "Sr 43%, Ga 40%, O 17%"}, {"frequency_cm-1": 158, "symmetry": "Ag", "allowed_in": "Raman", "gruneisen_parameter": 0.6, "slope_cm-1_per_GPa": 1.0, "kinetic_energy_and_motion": "Ga 43%, Sr 33%, O 24%"}, {"frequency_cm-1": 159, "symmetry": "Au", "allowed_in": "infrared", "gruneisen_parameter": 0.9, "slope_cm-1_per_GPa": 1.5, "kinetic_energy_and_motion": "Sr 58%, O 24%, Ga 18%"}, {"frequency_cm-1": 161, "symmetry": "Bg", "allowed_in": "Raman", "gruneisen_parameter": 1.5, "slope_cm-1_per_GPa": 2.6, "kinetic_energy_and_motion": "Ga 51%, O 30%, Sr 19%"}, {"frequency_cm-1": 165, "symmetry": "Ag", "allowed_in": "Raman", "gruneisen_parameter": 1.4, "slope_cm-1_per_GPa": 2.5, "kinetic_energy_and_motion": "O 47%, Ga 38%"}, {"frequency_cm-1": 168, "symmetry": "Bu", "allowed_in": "infrared", "gruneisen_parameter": 1.4, "slope_cm-1_per_GPa": 2.6, "kinetic_energy_and_motion": "Sr 78%"}, {"frequency_cm-1": 173, "symmetry": "Au", "allowed_in": "infrared", "gruneisen_parameter": 0.71, "slope_cm-1_per_GPa": 1.3, "kinetic_energy_and_motion": "Ga 39%, Sr 38%, O 23%"}, {"frequency_cm-1": 174, "symmetry": "Ag", "allowed_in": "Raman", "gruneisen_parameter": 1.07, "slope_cm-1_per_GPa": 2.0, "kinetic_energy_and_motion": "Ga 48%, O 31%, Sr 21%"}, {"frequency_cm-1": 175, "symmetry": "Bg", "allowed_in": "Raman", "gruneisen_parameter": 1.15, "slope_cm-1_per_GPa": 2.1, "kinetic_energy_and_motion": "Ga 53%, O 39%"}, {"frequency_cm-1": 180, "symmetry": "Au", "allowed_in": "infrared", "gruneisen_parameter": 1.43, "slope_cm-1_per_GPa": 2.7, "kinetic_energy_and_motion": "Sr 41%, Ga 38%, O 21%"}, {"frequency_cm-1": 180, "symmetry": "Bu", "allowed_in": "infrared", "gruneisen_parameter": 0.96, "slope_cm-1_per_GPa": 1.8, "kinetic_energy_and_motion": "O 46%, Ga 40%"}, {"frequency_cm-1": 183, "symmetry": "Bg", "allowed_in": "Raman", "gruneisen_parameter": 0.65, "slope_cm-1_per_GPa": 1.3, "kinetic_energy_and_motion": "O 46%, Ga 43%"}, {"frequency_cm-1": 184, "symmetry": "Ag", "allowed_in": "Raman", "gruneisen_parameter": 1.09, "slope_cm-1_per_GPa": 2.1, "kinetic_energy_and_motion": "Ga 50%, O 31%, Sr 20%"}, {"frequency_cm-1": 187, "symmetry": "Bg", "allowed_in": "Raman", "gruneisen_parameter": 0.59, "slope_cm-1_per_GPa": 1.2, "kinetic_energy_and_motion": "Ga 55%, O 23%, Sr 22%"}, {"frequency_cm-1": 189, "symmetry": "Bu", "allowed_in": "infrared", "gruneisen_parameter": 0.53, "slope_cm-1_per_GPa": 1.1, "kinetic_energy_and_motion": "Ga 55%, O 32%"}, {"frequency_cm-1": 191, "symmetry": "Au", "allowed_in": "infrared", "gruneisen_parameter": 0.95, "slope_cm-1_per_GPa": 1.9, "kinetic_energy_and_motion": "Ga 41%, O 39%, Sr 20%"}, {"frequency_cm-1": 196, "symmetry": "Bu", "allowed_in": "infrared", "gruneisen_parameter": 0.86, "slope_cm-1_per_GPa": 1.8, "kinetic_energy_and_motion": "Ga 50%, O 42%"}, {"frequency_cm-1": 198, "symmetry": "Bg", "allowed_in": "Raman", "gruneisen_parameter": 0.56, "slope_cm-1_per_GPa": 1.2, "kinetic_energy_and_motion": "O 51%, Ga 33%, Sr 17%"}, {"frequency_cm-1": 199, "symmetry": "Ag", "allowed_in": "Raman", "gruneisen_parameter": 1.16, "slope_cm-1_per_GPa": 2.5, "kinetic_energy_and_motion": "Ga 45%, O 43%"}, {"frequency_cm-1": 201, "symmetry": "Bu", "allowed_in": "infrared", "gruneisen_parameter": 1.05, "slope_cm-1_per_GPa": 2.2, "kinetic_energy_and_motion": "O 50%, Ga 37%"}, {"frequency_cm-1": 202, "symmetry": "Ag", "allowed_in": "Raman", "gruneisen_parameter": 1.16, "slope_cm-1_per_GPa": 2.5, "kinetic_energy_and_motion": "Ga 40%, Sr 35%, O 25%"}, {"frequency_cm-1": 202, "symmetry": "Au", "allowed_in": "infrared", "gruneisen_parameter": 1.17, "slope_cm-1_per_GPa": 2.5, "kinetic_energy_and_motion": "Sr 38%, Ga 32%, O 31%"}, {"frequency_cm-1": 207, "symmetry": "Bg", "allowed_in": "Raman", "gruneisen_parameter": 0.91, "slope_cm-1_per_GPa": 2.0, "kinetic_energy_and_motion": "Ga 55%, O 33%"}, {"frequency_cm-1": 208, "symmetry": "Au", "allowed_in": "infrared", "gruneisen_parameter": 0.85, "slope_cm-1_per_GPa": 1.9, "kinetic_energy_and_motion": "Ga 45%, O 35%, Sr 20%"}, {"frequency_cm-1": 210, "symmetry": "Bu", "allowed_in": "infrared", "gruneisen_parameter": 1.3, "slope_cm-1_per_GPa": 2.9, "kinetic_energy_and_motion": "O 47%, Ga 36%, Sr 17%"}, {"frequency_cm-1": 220, "symmetry": "Bg", "allowed_in": "Raman", "gruneisen_parameter": 1.08, "slope_cm-1_per_GPa": 2.5, "kinetic_energy_and_motion": "O 42%, Ga 39%, Sr 19%"}, {"frequency_cm-1": 221, "symmetry": "Bu", "allowed_in": "infrared", "gruneisen_parameter": 0.92, "slope_cm-1_per_GPa": 2.2, "kinetic_energy_and_motion": "O 41%, Sr 30%, Ga 30%"}, {"frequency_cm-1": 226, "symmetry": "Au", "allowed_in": "infrared", "gruneisen_parameter": 1.11, "slope_cm-1_per_GPa": 2.6, "kinetic_energy_and_motion": "O 57%, Ga 30%"}, {"frequency_cm-1": 229, "symmetry": "Bg", "allowed_in": "Raman", "gruneisen_parameter": 1.03, "slope_cm-1_per_GPa": 2.5, "kinetic_energy_and_motion": "O 61%, Ga 26%"}, {"frequency_cm-1": 230, "symmetry": "Bu", "allowed_in": "infrared", "gruneisen_parameter": 0.82, "slope_cm-1_per_GPa": 2.0, "kinetic_energy_and_motion": "Ga 45%, O 43%"}, {"frequency_cm-1": 231, "symmetry": "Ag", "allowed_in": "Raman", "gruneisen_parameter": 1.02, "slope_cm-1_per_GPa": 2.5, "kinetic_energy_and_motion": "O 63%, Ga 22%, Sr 16%"}, {"frequency_cm-1": 233, "symmetry": "Au", "allowed_in": "infrared", "gruneisen_parameter": 1.0, "slope_cm-1_per_GPa": 2.5, "kinetic_energy_and_motion": "O 68%, Sr 18%"}, {"frequency_cm-1": 238, "symmetry": "Ag", "allowed_in": "Raman", "gruneisen_parameter": 0.66, "slope_cm-1_per_GPa": 1.7, "kinetic_energy_and_motion": "O 59%, Ga 33%"}, {"frequency_cm-1": 244, "symmetry": "Bu", "allowed_in": "infrared", "gruneisen_parameter": 0.7, "slope_cm-1_per_GPa": 1.8, "kinetic_energy_and_motion": "O 45%, Ga 32%, Sr 22%"}, {"frequency_cm-1": 245, "symmetry": "Bg", "allowed_in": "Raman", "gruneisen_parameter": 1.04, "slope_cm-1_per_GPa": 2.7, "kinetic_energy_and_motion": "O 67%, Ga 26%"}, {"frequency_cm-1": 245, "symmetry": "Au", "allowed_in": "infrared", "gruneisen_parameter": 1.2, "slope_cm-1_per_GPa": 3.1, "kinetic_energy_and_motion": "O 57%, Sr 22%, Ga 21%"}, {"frequency_cm-1": 246, "symmetry": "Bu", "allowed_in": "infrared", "gruneisen_parameter": 0.92, "slope_cm-1_per_GPa": 2.4, "kinetic_energy_and_motion": "O 74%"}, {"frequency_cm-1": 248, "symmetry": "Ag", "allowed_in": "Raman", "gruneisen_parameter": 1.0, "slope_cm-1_per_GPa": 2.6, "kinetic_energy_and_motion": "O 75%, Ga 20%"}, {"frequency_cm-1": 254, "symmetry": "Bg", "allowed_in": "Raman", "gruneisen_parameter": 0.11, "slope_cm-1_per_GPa": 0.3, "kinetic_energy_and_motion": "O 50%, Ga 43%"}, {"frequency_cm-1": 264, "symmetry": "Ag", "allowed_in": "Raman", "gruneisen_parameter": 0.79, "slope_cm-1_per_GPa": 2.2, "kinetic_energy_and_motion": "O 71%, Ga 24%"}, {"frequency_cm-1": 264, "symmetry": "Au", "allowed_in": "infrared", "gruneisen_parameter": 0.45, "slope_cm-1_per_GPa": 1.2, "kinetic_energy_and_motion": "O 57%, Ga 36%"}, {"frequency_cm-1": 267, "symmetry": "Ag", "allowed_in": "Raman", "gruneisen_parameter": 0.19, "slope_cm-1_per_GPa": 0.6, "kinetic_energy_and_motion": "O 65%, Ga 32%"}, {"frequency_cm-1": 273, "symmetry": "Au", "allowed_in": "infrared", "gruneisen_parameter": 0.38, "slope_cm-1_per_GPa": 1.1, "kinetic_energy_and_motion": "O 67%, Ga 26%"}, {"frequency_cm-1": 275, "symmetry": "Bu", "allowed_in": "infrared", "gruneisen_parameter": 0.69, "slope_cm-1_per_GPa": 2.0, "kinetic_energy_and_motion": "O 68%, Ga 25%"}, {"frequency_cm-1": 278, "symmetry": "Bg", "allowed_in": "Raman", "gruneisen_parameter": 0.73, "slope_cm-1_per_GPa": 2.1, "kinetic_energy_and_motion": "O 65%, Ga 28%"}, {"frequency_cm-1": 286, "symmetry": "Ag", "allowed_in": "Raman", "gruneisen_parameter": 0.48, "slope_cm-1_per_GPa": 1.4, "kinetic_energy_and_motion": "O 83%"}, {"frequency_cm-1": 289, "symmetry": "Au", "allowed_in": "infrared", "gruneisen_parameter": 0.87, "slope_cm-1_per_GPa": 2.6, "kinetic_energy_and_motion": "O 73%, Ga 21%"}, {"frequency_cm-1": 294, "symmetry": "Bu", "allowed_in": "infrared", "gruneisen_parameter": 0.86, "slope_cm-1_per_GPa": 2.7, "kinetic_energy_and_motion": "O 69%, Ga 19%"}, {"frequency_cm-1": 295, "symmetry": "Bg", "allowed_in": "Raman", "gruneisen_parameter": 0.86, "slope_cm-1_per_GPa": 2.7, "kinetic_energy_and_motion": "O 84%"}, {"frequency_cm-1": 302, "symmetry": "Ag", "allowed_in": "Raman", "gruneisen_parameter": 0.59, "slope_cm-1_per_GPa": 1.9, "kinetic_energy_and_motion": "O 61%, Ga 33%"}, {"frequency_cm-1": 304, "symmetry": "Bg", "allowed_in": "Raman", "gruneisen_parameter": 0.61, "slope_cm-1_per_GPa": 2.0, "kinetic_energy_and_motion": "O 85%"}, {"frequency_cm-1": 304, "symmetry": "Bu", "allowed_in": "infrared", "gruneisen_parameter": 0.51, "slope_cm-1_per_GPa": 1.6, "kinetic_energy_and_motion": "O 61%, Ga 32%"}, {"frequency_cm-1": 308, "symmetry": "Au", "allowed_in": "infrared", "gruneisen_parameter": 0.66, "slope_cm-1_per_GPa": 2.1, "kinetic_energy_and_motion": "O 84%"}, {"frequency_cm-1": 337, "symmetry": "Au", "allowed_in": "infrared", "gruneisen_parameter": 0.4, "slope_cm-1_per_GPa": 1.4, "kinetic_energy_and_motion": "O 69%, Ga 27%"}, {"frequency_cm-1": 339, "symmetry": "Ag", "allowed_in": "Raman", "gruneisen_parameter": 0.44, "slope_cm-1_per_GPa": 1.6, "kinetic_energy_and_motion": "O 74%, Ga 24%"}, {"frequency_cm-1": 341, "symmetry": "Bu", "allowed_in": "infrared", "gruneisen_parameter": 0.68, "slope_cm-1_per_GPa": 2.4, "kinetic_energy_and_motion": "O 86%"}, {"frequency_cm-1": 350, "symmetry": "Au", "allowed_in": "infrared", "gruneisen_parameter": 0.54, "slope_cm-1_per_GPa": 2.0, "kinetic_energy_and_motion": "O 82%"}, {"frequency_cm-1": 356, "symmetry": "Bg", "allowed_in": "Raman", "gruneisen_parameter": 0.43, "slope_cm-1_per_GPa": 1.6, "kinetic_energy_and_motion": "O 74%, Ga 22%"}, {"frequency_cm-1": 364, "symmetry": "Ag", "allowed_in": "Raman", "gruneisen_parameter": 0.5, "slope_cm-1_per_GPa": 1.9, "kinetic_energy_and_motion": "O 88%"}, {"frequency_cm-1": 374, "symmetry": "Bg", "allowed_in": "Raman", "gruneisen_parameter": 0.56, "slope_cm-1_per_GPa": 2.2, "kinetic_energy_and_motion": "O 79%"}, {"frequency_cm-1": 387, "symmetry": "Bu", "allowed_in": "infrared", "gruneisen_parameter": 0.42, "slope_cm-1_per_GPa": 1.7, "kinetic_energy_and_motion": "O 76%, Ga 23%"}, {"frequency_cm-1": 390, "symmetry": "Au", "allowed_in": "infrared", "gruneisen_parameter": 0.5, "slope_cm-1_per_GPa": 2.1, "kinetic_energy_and_motion": "O 80%, Ga 17%"}, {"frequency_cm-1": 410, "symmetry": "Bu", "allowed_in": "infrared", "gruneisen_parameter": 0.55, "slope_cm-1_per_GPa": 2.4, "kinetic_energy_and_motion": "O 90%"}, {"frequency_cm-1": 410, "symmetry": "Bg", "allowed_in": "Raman", "gruneisen_parameter": 0.48, "slope_cm-1_per_GPa": 2.1, "kinetic_energy_and_motion": "O 87%"}, {"frequency_cm-1": 414, "symmetry": "Ag", "allowed_in": "Raman", "gruneisen_parameter": 0.6, "slope_cm-1_per_GPa": 2.6, "kinetic_energy_and_motion": "O 80%, Ga 15%"}, {"frequency_cm-1": 452, "symmetry": "Bu", "allowed_in": "infrared", "gruneisen_parameter": 0.83, "slope_cm-1_per_GPa": 4.0, "kinetic_energy_and_motion": "O 76%, Ga 24%; stretches Ga–O"}, {"frequency_cm-1": 454, "symmetry": "Au", "allowed_in": "infrared", "gruneisen_parameter": 0.84, "slope_cm-1_per_GPa": 4.0, "kinetic_energy_and_motion": "O 80%, Ga 20%"}, {"frequency_cm-1": 466, "symmetry": "Ag", "allowed_in": "Raman", "gruneisen_parameter": 0.99, "slope_cm-1_per_GPa": 4.9, "kinetic_energy_and_motion": "O 81%, Ga 19%"}, {"frequency_cm-1": 469, "symmetry": "Bg", "allowed_in": "Raman", "gruneisen_parameter": 0.94, "slope_cm-1_per_GPa": 4.7, "kinetic_energy_and_motion": "O 76%, Ga 24%; stretches Ga–O"}, {"frequency_cm-1": 477, "symmetry": "Ag", "allowed_in": "Raman", "gruneisen_parameter": 0.94, "slope_cm-1_per_GPa": 4.7, "kinetic_energy_and_motion": "O 85%; stretches Ga–O"}, {"frequency_cm-1": 480, "symmetry": "Bg", "allowed_in": "Raman", "gruneisen_parameter": 1.09, "slope_cm-1_per_GPa": 5.5, "kinetic_energy_and_motion": "O 91%; stretches Ga–O"}, {"frequency_cm-1": 480, "symmetry": "Bu", "allowed_in": "infrared", "gruneisen_parameter": 1.08, "slope_cm-1_per_GPa": 5.5, "kinetic_energy_and_motion": "O 83%, Ga 16%; stretches Ga–O"}, {"frequency_cm-1": 480, "symmetry": "Au", "allowed_in": "infrared", "gruneisen_parameter": 1.21, "slope_cm-1_per_GPa": 6.2, "kinetic_energy_and_motion": "O 85%; stretches Ga–O"}, {"frequency_cm-1": 488, "symmetry": "Bu", "allowed_in": "infrared", "gruneisen_parameter": 1.1, "slope_cm-1_per_GPa": 5.7, "kinetic_energy_and_motion": "O 83%, Ga 17%; stretches Ga–O"}, {"frequency_cm-1": 494, "symmetry": "Bg", "allowed_in": "Raman", "gruneisen_parameter": 1.18, "slope_cm-1_per_GPa": 6.2, "kinetic_energy_and_motion": "O 89%; stretches Ga–O"}, {"frequency_cm-1": 495, "symmetry": "Ag", "allowed_in": "Raman", "gruneisen_parameter": 1.19, "slope_cm-1_per_GPa": 6.2, "kinetic_energy_and_motion": "O 82%, Ga 18%; stretches Ga–O"}, {"frequency_cm-1": 499, "symmetry": "Au", "allowed_in": "infrared", "gruneisen_parameter": 1.06, "slope_cm-1_per_GPa": 5.6, "kinetic_energy_and_motion": "O 86%; stretches Ga–O"}, {"frequency_cm-1": 504, "symmetry": "Bu", "allowed_in": "infrared", "gruneisen_parameter": 1.2, "slope_cm-1_per_GPa": 6.4, "kinetic_energy_and_motion": "O 92%; stretches Ga–O"}, {"frequency_cm-1": 507, "symmetry": "Bg", "allowed_in": "Raman", "gruneisen_parameter": 0.99, "slope_cm-1_per_GPa": 5.3, "kinetic_energy_and_motion": "O 88%; stretches Ga–O"}, {"frequency_cm-1": 509, "symmetry": "Ag", "allowed_in": "Raman", "gruneisen_parameter": 1.06, "slope_cm-1_per_GPa": 5.7, "kinetic_energy_and_motion": "O 81%, Ga 19%; stretches Ga–O"}, {"frequency_cm-1": 515, "symmetry": "Bu", "allowed_in": "infrared", "gruneisen_parameter": 1.01, "slope_cm-1_per_GPa": 5.5, "kinetic_energy_and_motion": "O 72%, Ga 28%; stretches Ga–O"}, {"frequency_cm-1": 518, "symmetry": "Au", "allowed_in": "infrared", "gruneisen_parameter": 1.12, "slope_cm-1_per_GPa": 6.2, "kinetic_energy_and_motion": "O 79%, Ga 20%; stretches Ga–O"}, {"frequency_cm-1": 523, "symmetry": "Au", "allowed_in": "infrared", "gruneisen_parameter": 1.0, "slope_cm-1_per_GPa": 5.5, "kinetic_energy_and_motion": "O 82%, Ga 17%; stretches Ga–O"}, {"frequency_cm-1": 523, "symmetry": "Ag", "allowed_in": "Raman", "gruneisen_parameter": 1.05, "slope_cm-1_per_GPa": 5.8, "kinetic_energy_and_motion": "O 82%, Ga 18%; stretches Ga–O"}, {"frequency_cm-1": 569, "symmetry": "Bg", "allowed_in": "Raman", "gruneisen_parameter": 0.85, "slope_cm-1_per_GPa": 5.1, "kinetic_energy_and_motion": "O 87%; stretches Ga–O"}, {"frequency_cm-1": 600, "symmetry": "Au", "allowed_in": "infrared", "gruneisen_parameter": 1.14, "slope_cm-1_per_GPa": 7.2, "kinetic_energy_and_motion": "O 87%; stretches Ga–O"}, {"frequency_cm-1": 600, "symmetry": "Bu", "allowed_in": "infrared", "gruneisen_parameter": 1.03, "slope_cm-1_per_GPa": 6.6, "kinetic_energy_and_motion": "O 88%; stretches Ga–O"}, {"frequency_cm-1": 603, "symmetry": "Ag", "allowed_in": "Raman", "gruneisen_parameter": 1.16, "slope_cm-1_per_GPa": 7.4, "kinetic_energy_and_motion": "O 88%; stretches Ga–O"}, {"frequency_cm-1": 604, "symmetry": "Bg", "allowed_in": "Raman", "gruneisen_parameter": 1.05, "slope_cm-1_per_GPa": 6.7, "kinetic_energy_and_motion": "O 89%; stretches Ga–O"}, {"frequency_cm-1": 623, "symmetry": "Au", "allowed_in": "infrared", "gruneisen_parameter": 1.11, "slope_cm-1_per_GPa": 7.3, "kinetic_energy_and_motion": "O 90%; stretches Ga–O"}, {"frequency_cm-1": 630, "symmetry": "Bu", "allowed_in": "infrared", "gruneisen_parameter": 1.11, "slope_cm-1_per_GPa": 7.4, "kinetic_energy_and_motion": "O 89%; stretches Ga–O"}, {"frequency_cm-1": 631, "symmetry": "Ag", "allowed_in": "Raman", "gruneisen_parameter": 1.15, "slope_cm-1_per_GPa": 7.7, "kinetic_energy_and_motion": "O 90%; stretches Ga–O"}, {"frequency_cm-1": 633, "symmetry": "Bg", "allowed_in": "Raman", "gruneisen_parameter": 1.12, "slope_cm-1_per_GPa": 7.5, "kinetic_energy_and_motion": "O 89%; stretches Ga–O"}, {"frequency_cm-1": 640, "symmetry": "Bu", "allowed_in": "infrared", "gruneisen_parameter": 0.78, "slope_cm-1_per_GPa": 5.3, "kinetic_energy_and_motion": "O 87%; stretches Ga–O"}, {"frequency_cm-1": 641, "symmetry": "Au", "allowed_in": "infrared", "gruneisen_parameter": 0.98, "slope_cm-1_per_GPa": 6.7, "kinetic_energy_and_motion": "O 90%; stretches Ga–O"}, {"frequency_cm-1": 643, "symmetry": "Ag", "allowed_in": "Raman", "gruneisen_parameter": 0.85, "slope_cm-1_per_GPa": 5.8, "kinetic_energy_and_motion": "O 89%; stretches Ga–O"}, {"frequency_cm-1": 645, "symmetry": "Ag", "allowed_in": "Raman", "gruneisen_parameter": 1.0, "slope_cm-1_per_GPa": 6.8, "kinetic_energy_and_motion": "O 89%; stretches Ga–O"}, {"frequency_cm-1": 655, "symmetry": "Au", "allowed_in": "infrared", "gruneisen_parameter": 0.81, "slope_cm-1_per_GPa": 5.6, "kinetic_energy_and_motion": "O 84%, Ga 15%; stretches Ga–O"}, {"frequency_cm-1": 655, "symmetry": "Bg", "allowed_in": "Raman", "gruneisen_parameter": 0.8, "slope_cm-1_per_GPa": 5.5, "kinetic_energy_and_motion": "O 83%, Ga 17%; stretches Ga–O"}, {"frequency_cm-1": 656, "symmetry": "Bu", "allowed_in": "infrared", "gruneisen_parameter": 0.63, "slope_cm-1_per_GPa": 4.4, "kinetic_energy_and_motion": "O 86%; stretches Ga–O"}, {"frequency_cm-1": 678, "symmetry": "Au", "allowed_in": "infrared", "gruneisen_parameter": 0.56, "slope_cm-1_per_GPa": 4.0, "kinetic_energy_and_motion": "O 88%; stretches Ga–O"}, {"frequency_cm-1": 684, "symmetry": "Ag", "allowed_in": "Raman", "gruneisen_parameter": 0.57, "slope_cm-1_per_GPa": 4.1, "kinetic_energy_and_motion": "O 88%; stretches Ga–O"}, {"frequency_cm-1": 685, "symmetry": "Bg", "allowed_in": "Raman", "gruneisen_parameter": 0.84, "slope_cm-1_per_GPa": 6.1, "kinetic_energy_and_motion": "O 88%; stretches Ga–O"}, {"frequency_cm-1": 703, "symmetry": "Bu", "allowed_in": "infrared", "gruneisen_parameter": 0.81, "slope_cm-1_per_GPa": 6.1, "kinetic_energy_and_motion": "O 94%; stretches Ga–O"}, {"frequency_cm-1": 707, "symmetry": "Bg", "allowed_in": "Raman", "gruneisen_parameter": 0.88, "slope_cm-1_per_GPa": 6.5, "kinetic_energy_and_motion": "O 94%; stretches Ga–O"}, {"frequency_cm-1": 707, "symmetry": "Bu", "allowed_in": "infrared", "gruneisen_parameter": 0.84, "slope_cm-1_per_GPa": 6.3, "kinetic_energy_and_motion": "O 94%; stretches Ga–O"}, {"frequency_cm-1": 715, "symmetry": "Ag", "allowed_in": "Raman", "gruneisen_parameter": 0.78, "slope_cm-1_per_GPa": 5.9, "kinetic_energy_and_motion": "O 98%; stretches Ga–O"}, {"frequency_cm-1": 717, "symmetry": "Au", "allowed_in": "infrared", "gruneisen_parameter": 0.78, "slope_cm-1_per_GPa": 5.9, "kinetic_energy_and_motion": "O 98%; stretches Ga–O"}, {"frequency_cm-1": 734, "symmetry": "Bg", "allowed_in": "Raman", "gruneisen_parameter": 0.65, "slope_cm-1_per_GPa": 5.1, "kinetic_energy_and_motion": "O 85%, Ga 15%; stretches Ga–O"}, {"frequency_cm-1": 756, "symmetry": "Au", "allowed_in": "infrared", "gruneisen_parameter": 0.95, "slope_cm-1_per_GPa": 7.6, "kinetic_energy_and_motion": "O 95%; stretches Ga–O"}, {"frequency_cm-1": 757, "symmetry": "Bg", "allowed_in": "Raman", "gruneisen_parameter": 0.94, "slope_cm-1_per_GPa": 7.6, "kinetic_energy_and_motion": "O 94%; stretches Ga–O"}, {"frequency_cm-1": 758, "symmetry": "Bu", "allowed_in": "infrared", "gruneisen_parameter": 0.95, "slope_cm-1_per_GPa": 7.6, "kinetic_energy_and_motion": "O 93%; stretches Ga–O"}, {"frequency_cm-1": 765, "symmetry": "Ag", "allowed_in": "Raman", "gruneisen_parameter": 0.96, "slope_cm-1_per_GPa": 7.8, "kinetic_energy_and_motion": "O 93%; stretches Ga–O"}], "bulk_modulus_GPa": 94, "percent_change_of_axes_for_1_percent_of_volume": {"a": 0.37, "b": 0.26, "c": 0.39}}, "structure": {"cell": {"a": 8.156, "b": 8.191, "c": 10.894, "beta": 92.33}, "sites": [["Sr", "2a", 0, 0, 0], ["Sr", "4e", 0.1593, 0.09, 0.469], ["Sr", "4e", 0.4083, 0.7477, 0.0026], ["Ga", "4e", 0.1043, 0.7287, 0.7394], ["Ga", "4e", 0.2688, 0.0862, 0.753], ["Ga", "4e", 0.3867, 0.0598, 0.2122], ["O", "4e", 0.1015, 0.1816, 0.8377], ["O", "4e", 0.1058, 0.7208, 0.9056], ["O", "4e", 0.1633, 0.5774, 0.1618], ["O", "4e", 0.228, 0.5819, 0.6515], ["O", "4e", 0.3369, 0.2381, 0.6387], ["O", "4e", 0.4133, 0.0586, 0.3771], ["O", "4e", 0.4243, 0.0104, 0.8654]], "relaxed_in": "r²SCAN", "starting_structure": "a measured one from the Crystallography Open Database"}, "ground_state": {"method": "r²SCAN", "program": "dft", "energy_above_hull_meV_per_atom": 4, "magnetic_order": "none"}, "notes_on_the_results": {"notes": ["A separate calculation of its harmonic spectrum, by frozen waves, found no imaginary mode at its own wavevectors."]}, "run_times": {"this_property": ["r²SCAN relaxation in a fixed cell, 9 runs (50 atoms, 60 k-points): from 51 s (4 steps) to 90 s (5 steps) on 16 vCPUs (AMD EPYC), summing to 9.9 min.", "r²SCAN DFPT Γ-point phonons with their ground state, 3 runs (50 atoms, 18 k-points): 4.0 to 4.3 min each on 16 vCPUs, summing to 12 min.", "Together these used 5.9 vCPU-hours."]}}